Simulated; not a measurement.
{"formula": "Ca5(PO4)3F", "space_group": "P6_3/m", "property": "relaxed structure and ground state", "method": {"name": "r²SCAN0", "program": "dft", "in_general": "The crystal is relaxed with density functional theory in a plane-wave PAW code, using r²SCAN0, a hybrid of r²SCAN with a quarter of exact exchange, with spin. DFT starts from a learned potential's guess (PET-MAD or PET-OMat) where that lies near the starting structure, and from the starting structure too where the guess goes far. A few collinear magnetic orders are tried wherever a moment survives, and the relaxation keeps the starting symmetry unless such an order lowers it. All this is at 0 K, for perfectly ordered crystals, without zero-point energy, spin–orbit coupling, a Hubbard U or long-range dispersion forces. Here r²SCAN relaxes each crystal first and searches its magnetic orders. r²SCAN0 then relaxes it again on a coarser k-mesh, and its energy is corrected to the usual mesh by the change that r²SCAN shows between the two. In HSE06, where we tested it, that leaves an error of about 2 meV per atom in an insulator, and up to 20 in a metal. Where both functionals give a crystal no moments and a gap of over 0.15 eV, and r²SCAN shows that the coarser mesh displaces its structure, that is corrected in the same way."}, "structure": {"cell": {"a": 9.328, "c": 6.842}, "sites": [["Ca", "4f", "1/3", "2/3", 0.0012], ["Ca", "6h", 0.0055, 0.248, 0.25], ["P", "6h", 0.3987, 0.3685, 0.25], ["O", "6h", 0.1569, 0.6723, 0.25], ["O", "6h", 0.5336, 0.1222, 0.25], ["O", "12i", 0.0852, 0.3416, 0.5702], ["F", "2a", 0, 0, 0.25]], "relaxed_in": "r²SCAN0", "starting_structure": "a measured one from the Crystallography Open Database", "before_relaxation": {"space_group": "P6_3/m", "cell": {"a": 9.372, "c": 6.883}, "sites": [["Ca", "4f", "1/3", "2/3", 0.0011], ["Ca", "6h", 0.0071, 0.249, 0.25], ["P", "6h", 0.3984, 0.369, 0.25], ["O", "6h", 0.1575, 0.6731, 0.25], ["O", "6h", 0.5335, 0.1211, 0.25], ["O", "12i", 0.084, 0.3411, 0.5708], ["F", "2a", 0, 0, 0.25]]}}, "values": {"volume_Å3_per_atom": 12.28, "density_g_per_cm3": 3.25, "formation_energy_eV_per_atom": -3.317, "band_gap_eV": 8.73, "least_direct_gap_eV": 8.77, "magnetic_order": "none"}, "measured": ["Measured at an unlisted temperature: a = 9.372 Å and c = 6.883 Å (source paper unknown; COD 2104755). The relaxed volume is 1.5% smaller. In the measured cell, the relaxed fractional coordinates put every atom within 0.02 Å of its measured place."], "notes_on_the_results": {"notes": ["Relaxed Ca₅(PO₄)₃F: space group P6_3/m, 42 atoms in the primitive cell, 12.28 Å³ per atom, 3.25 g/cm³", "Neighbours: Ca1 has 9 O (3 at 2.39, 3 at 2.43 and 3 at 2.79 Å). Ca2 has 1 F at 2.29 Å and 6 O at 2.34 to 2.70 Å [distorted CaFO₆ pentagonal bipyramid]. P has 4 O at 1.53 Å. O1 and O3 have 1 P at 1.53 Å and 3 Ca (2 at 2.34 to 2.47 and 1 at 2.70 to 2.79 Å). O2 has 1 P at 1.53 Å and 3 Ca (1 at 2.36 and 2 at 2.43 Å). F has 3 Ca at 2.29 Å. The shortest Ca–Ca distance is 3.41 Å.", "Formation energy: −3.317 eV per atom, from fcc Ca (space group Fm-3m), black P (space group Cmce; measured enthalpies start from red P or else from white P, which lies higher), O₂ molecules and F₂ molecules.", "Magnetism: no moments.", "r²SCAN had relaxed the crystal to 12.42 Å³ per atom.", "Band gap (r²SCAN0): 8.73 eV, indirect, from a point near k = (0.16, 0.16, 0) to Γ. At their nearest, the two edges' k-points lie 0.21 Å⁻¹ apart. The least direct gap is 8.77 eV, at Γ. On this structure r²SCAN's gap is 6.49 eV, and its least direct gap is 6.54 eV. Here k is in the reciprocal axes of the conventional cell."]}, "run_times": {"this_calculation": ["The learned potential PET-MAD, first guess at the structure, which DFT may not use (42 atoms): 18 s on 4 vCPUs (Intel Xeon).", "r²SCAN single point, 3 runs (42 atoms): from 11 s (36 k-points, spin-polarised) to 16 s (96 k-points) on 16 vCPUs, summing to 38 s.", "r²SCAN single point (42 atoms, 12 k-points): 9 s on 4 vCPUs (AMD EPYC).", "r²SCAN relaxation (42 atoms, 36 k-points, 5 steps): 12 s on 16 vCPUs (AMD EPYC).", "r²SCAN0 relaxation (42 atoms, 12 k-points, 5 steps): 52 s on 16 vCPUs (AMD EPYC).", "r²SCAN single point with band energies, 2 runs (42 atoms, 36 k-points): 15 s (bands at 17 k-points) and 28 s (bands at 49 k-points) on 16 vCPUs.", "r²SCAN0 single point with band energies (42 atoms, 12 k-points, bands at 1 k-point): 40 s on 16 vCPUs (Intel Xeon).", "Together these used 51 vCPU-minutes."]}}